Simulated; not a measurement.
{"formula": "BaNi2S4", "space_group": "P2_1/m", "property": "surface energy and band edges", "of": {"face": "(0 0 1)", "terminations": ["half a plane of BaS, with BaS at 0.14 Å beneath it as cut", "half a plane of BaS, with S at 1.95 Å beneath it as cut"]}, "method": {"name": "r²SCAN on a slab, with HSE06 for the band edges that are marked so", "program": "dft", "known_error": "In our tests on ten faces, ionisation energies were on average 0.4 eV off in HSE06 and 0.8 in r²SCAN, and up to 1.1 and 1.7 too low (MgO), and seven faces' affinities 0.3 and 0.4 eV off on average, and up to 0.9 and 1.2; the surface energy is untested."}, "notes": ["The band edges are the crystal's own, and leave out the face's states in the gap, which either side may hold.", "The cut leaves half of one plane on each side, and a face that ends in a whole plane can have very different values.", "The cut breaks 17.7 Ba–S (3.17 to 3.38 Å) and 1.2 S–S (2.11 Å) bonds per nm², for the two new faces together.", "The slab's two sides differ, so its energy and stress are their means, and any pair of numbers is in the order of the terminations.", "The slab is bare and stoichiometric. A learned potential (PET-OMat) chose its cut and starting positions, from which r²SCAN relaxed it, with its middle held. A reconstruction may have been missed."], "caution": "Some of these results are doubtful; see the notes after them.", "structure": {"cell": {"a": 6.495, "b": 6.515, "c": 7.145, "beta": 109.43}, "sites": [["Ba", "2e", 0.2825, 0.25, 0.4927], ["Ni", "2a", 0, 0, 0], ["Ni", "2e", 0.5125, 0.25, 0.0079], ["S", "2e", 0.0254, 0.25, 0.8004], ["S", "2e", 0.7909, 0.25, 0.5134], ["S", "4f", 0.3595, 0.0034, 0.1237]], "relaxed_in": "r²SCAN", "starting_structure": "a guess, made by putting other elements into another crystal's structure, and relaxing or resizing it with learned potentials", "slab": {"atoms": 84, "thickness_A": 20.2, "surface_cell": {"a": 6.51, "b": 12.99, "gamma": 90.0}}}, "values": {"mean_surface_energy_J_per_m2": 0.55, "ionisation_energy_eV": [3.93, 4.36], "electron_affinity_eV": [3.16, 3.58], "ionisation_energy_hse06_eV": [4.67, 5.17], "electron_affinity_hse06_eV": [2.7, 3.2], "filled_surface_states_above_valence_top_eV": 0.11, "empty_surface_states_below_conduction_bottom_eV": 0.45, "mean_tensile_surface_stress_averaged_over_directions_N_per_m": 0.9, "outer_atoms_move_out_from_slab_middle_A": [{"S": 0.44, "Ba": -0.12}, {"S": 0.01, "Ba": -0.58}]}, "ground_state": {"method": "r²SCAN", "program": "dft", "energy_above_hull_meV_per_atom": 33, "magnetic_order": "none"}, "notes_on_the_results": {"notes": ["The slab has a gap of at most 0.3 eV, because its faces have states of their own or charge passes between them. Moments or a larger reconstruction could widen the gap and lower the energy.", "Another cut of this face gives 0.54 J/m², as the mean of its two sides.", "Another cut of this face gives 0.64 J/m².", "The remaining notes are on the crystal's structure and ground state.", "At its size, the gap in r²SCAN is typically 20 to 40% too narrow, by our tests, and can be under half the real one."]}, "run_times": {"this_property": ["The learned potential PET-OMat, first guess at the structure, which DFT may not use (14 atoms): 8 s on 4 vCPUs (Intel Xeon).", "The learned potential PET-OMat, screening and relaxations of candidate slabs, 3 runs (at most 128 atoms): from 81 s (1 face) to 12 min (16 faces) on 16 vCPUs, summing to 15 min.", "r²SCAN single point, 31 runs: from 14 s (56 atoms, 6 k-points, cell with vacuum) to 5.5 min (84 atoms, 45 k-points, cell with vacuum) on 16 vCPUs, summing to 44 min.", "r²SCAN single point, 4 runs: from 36 s (14 atoms, 5×5×5 k-mesh) to 1.8 min (14 atoms, 120 k-points) on 4 vCPUs (Intel Xeon), summing to 3.8 min.", "r²SCAN relaxation in a fixed cell, 10 runs (cell with vacuum): from 29 s (42 atoms, 16 k-points, 5 steps) to 4.5 min (56 atoms, 8 k-points, 18 steps) on 16 vCPUs, summing to 19 min.", "r²SCAN single point with band energies, 5 runs (cell with vacuum): from 29 s (42 atoms, 25 k-points, bands at 16 k-points) to 5.5 min (84 atoms, 15 k-points, bands at 14 k-points) on 16 vCPUs, summing to 14 min.", "r²SCAN single point with band energies, 2 runs (14 atoms, bands at 1 k-point): 23 s (48 k-points) and 28 s (80 k-points) on 4 vCPUs (Intel Xeon).", "HSE06 single point with band energies (14 atoms, 48 k-points, bands at 4 k-points): 26 s on 16 vCPUs (Intel Xeon).", "HSE06 single point, 5 runs (cell with vacuum): from 37 s (28 atoms, 9 k-points) to 7.2 min (56 atoms, 6 k-points) on 16 vCPUs, summing to 14 min.", "Together these used 29 vCPU-hours.", "These runs were for 8 cuts of its faces together."]}}